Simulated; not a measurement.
{"material": "amorphous SiO₂/largely crystalline HfO₂ with an oxide layer of 50% La and 50% Ra", "family": "dipole layers between amorphous silica and largely crystalline hafnia", "design": {"dopant": "La", "codopant": "Ra", "share": 50}, "added_cations_1e14_per_cm2": {"La": 3.63, "Ra": 3.63}, "method": "Learned potentials made this structure. NEP89 quenched the two films, and PET-MAD relaxed them, and then, with every mass set to 25 u, melted the middle of the stack at 5000 K, held it at 3200 K for 4.5 ps, cooled it to 1400 K in 9 ps and then to 100 K, and relaxed it. r²SCAN at 500 eV (PAW, Γ point, dipole correction) then relaxed it for up to 12 steps, towards 0.12 eV/Å. Atoms tagged 0 stayed where the potentials put them, and those tagged 2 moved as one body. The undoped stacks' and crystalline oxides' values were calculated beforehand in the DFT code, with the same PAW files. A threshold shift is the vacuum step of a blank, which is the same stack with a layer of HfO₂, less this stack's.", "check_against_measurements": "This method missed its check: for six elements, differences between mean shifts were 0.32 V off, where 0.25 was allowed and predicting no change gives 0.44. That supports a large change's direction, and not its size. The other quantities are unchecked. No measured shift was compared for Ra.", "limits": "There is no silicon channel, gate metal or fixed charge, and the layer was put at the interface by hand. The potentials have no explicit long-range electrostatics. PET-MAD's energies favour large dipoles more than r²SCAN's do, so it probably exaggerates differences between layers. The slab's free faces can set its gap. The melt's height is fixed by an assumed volume for each oxide, which the added thickness mostly repeats.", "note": "This is one small glass. Its step scatters from glass to glass by 0.6 to 1.2 V, depending on the layer, so only the mean of many is a prediction. A state's shares are as the DFT code divides it among the atoms, and another division would give other shares.", "zero_of_the_shifts": "The blank only adds HfO₂ to HfO₂, which should shift nothing, yet its vacuum step lies 0.26 ± 0.05 V from that of the stack with no layer, for an unknown cause. So the zero of these shifts is unsure by about that much, and those from the blank were mostly more negative than the measured ones.", "threshold_shift_of_all_cells_V": {"mean": -1.103, "standard_error": 0.084, "cells": 127, "mean_from_the_stack_with_no_layer": -0.842}, "r2SCAN": {"vacuum_step_hafnia_less_silica_eV": 0.215, "slab_gap_eV": 3.665, "highest_filled_state_shares": {"O": 0.84, "Si": 0.0, "Hf": 0.01, "La": 0.08, "Ra": 0.07}, "lowest_empty_state_shares": {"O": 0.65, "Si": 0.14, "Hf": 0.02, "La": 0.13, "Ra": 0.07}, "threshold_shift_V": -1.629, "largest_force_left_eV_per_angstrom": 0.749, "dopants": {"La": {"effective_coordination_number": 4.37, "oxygen_bond_angstrom": 2.352, "share_of_its_oxygens_on_Si": 0.31, "share_of_its_oxygens_on_Hf": 0.56}, "Ra": {"effective_coordination_number": 5.41, "oxygen_bond_angstrom": 2.738, "share_of_its_oxygens_on_Si": 0.3, "share_of_its_oxygens_on_Hf": 0.6}}, "Si_O_Si_bridges": 45, "oxygens_on_one_Si": 6, "O_O_bonds": 0}, "structure_from_the_learned_potentials": {"cell_angstrom": [10.5, 10.5, 30.0], "elements": "O O O O O Si Si O Si Si Si O Si Si O O O Si O Si Si O O Si Si Si O O O O O Si O O O O O O O O Si O O O Si O O O O O O O O Si O O O Si Si O Si Si Si O Si O Si O O O O O Hf O O O Hf O Hf O O O O O O O Hf O O O Hf Hf O O O O Hf O O O O O O Hf Hf O Hf O Hf O O Hf O O Hf Hf O O Hf O Hf O Hf O Hf O Hf O O Hf O Hf O O Hf O O O O O O O Hf Hf La O O O La O O O O Ra Ra O O La Ra O La Ra", "tags": "101011000000111100101101001100010011001110100001010111001011010010110110211222221212112212212221212111111112222111222112211211122212121221211211111111111111111111", "positions_angstrom": [[9.528, 7.683, 10.973], [6.463, 9.793, 5.396], [0.244, 5.834, 12.318], [7.145, 3.904, 5.776], [5.582, 1.225, 13.796], [9.285, 0.887, 9.146], [5.062, 9.721, 6.234], [4.737, 3.018, 6.32], [2.286, 0.317, 6.313], [1.471, 7.931, 7.582], [6.609, 5.971, 8.669], [3.157, 4.156, 8.05], [1.706, 5.06, 12.237], [9.407, 6.13, 11.466], [1.483, 8.214, 9.183], [3.046, 0.84, 13.233], [5.326, 6.929, 8.294], [5.747, 4.28, 6.511], [3.61, 4.772, 15.093], [3.699, 2.698, 7.509], [10.11, 9.184, 11.296], [4.502, 1.826, 11.281], [3.79, 0.089, 5.677], [4.528, 0.906, 12.632], [8.681, 3.822, 6.344], [6.807, 9.943, 8.663], [9.885, 10.141, 9.976], [2.792, 6.016, 12.978], [4.597, 8.189, 6.124], [6.177, 4.528, 8.062], [0.676, 4.201, 8.688], [3.594, 1.559, 9.978], [8.748, 3.639, 7.964], [8.982, 10.395, 5.456], [1.436, 3.664, 13.01], [6.534, 5.766, 10.294], [1.889, 9.407, 7.025], [8.011, 6.479, 7.948], [9.682, 2.301, 9.926], [7.65, 0.756, 9.137], [2.132, 4.052, 9.357], [4.516, 2.015, 8.728], [3.745, 8.223, 10.515], [9.978, 0.842, 7.673], [9.97, 1.032, 6.057], [5.452, 10.163, 7.773], [8.366, 7.775, 5.634], [2.292, 2.55, 10.017], [2.732, 6.909, 7.33], [1.296, 9.223, 11.462], [0.962, 0.732, 5.449], [4.361, 7.283, 14.777], [4.979, 9.948, 12.006], [4.091, 5.877, 14.007], [9.45, 2.54, 5.697], [2.49, 1.681, 7.187], [5.426, 5.424, 12.987], [7.912, 9.303, 5.975], [5.198, 8.722, 11.002], [6.344, 9.078, 9.927], [9.066, 6.73, 6.688], [6.45, 6.091, 11.895], [4.341, 6.862, 6.985], [4.889, 5.607, 6.08], [2.37, 9.062, 10.237], [9.337, 5.275, 6.006], [9.704, 3.808, 9.247], [5.948, 7.645, 11.949], [0.046, 7.358, 7.018], [2.208, 5.02, 10.654], [9.286, 4.982, 10.297], [7.828, 9.237, 7.608], [9.842, 9.367, 23.064], [4.359, 5.892, 20.936], [7.201, 9.396, 20.151], [0.455, 0.617, 22.785], [7.174, 7.616, 24.155], [6.023, 2.367, 24.594], [4.583, 2.365, 23.075], [3.214, 9.358, 24.537], [9.616, 9.321, 20.923], [0.77, 5.867, 24.6], [4.212, 7.277, 18.656], [6.023, 5.87, 24.594], [6.005, 1.884, 17.249], [4.245, 0.893, 18.913], [7.175, 4.117, 24.16], [3.213, 5.862, 24.548], [4.293, 9.331, 20.894], [0.456, 4.115, 22.788], [9.84, 2.367, 23.067], [3.067, 7.678, 20.459], [3.177, 0.615, 22.59], [5.703, 4.115, 22.779], [3.214, 2.357, 24.553], [4.286, 4.184, 18.905], [9.841, 5.867, 23.063], [0.598, 2.361, 17.155], [0.771, 2.364, 24.604], [9.565, 4.119, 18.863], [7.11, 2.118, 20.222], [0.774, 6.099, 17.025], [1.594, 4.114, 18.935], [5.468, 2.512, 19.103], [0.505, 5.835, 19.214], [7.654, 8.611, 16.216], [0.35, 9.323, 19.236], [5.704, 7.613, 22.769], [4.586, 5.863, 23.074], [3.18, 7.603, 22.589], [8.462, 2.371, 24.532], [8.164, 7.557, 20.414], [0.367, 9.202, 17.066], [4.372, 2.46, 20.948], [1.923, 7.612, 24.174], [1.921, 4.112, 24.18], [8.431, 4.117, 22.576], [1.798, 9.392, 20.664], [5.627, 5.807, 19.323], [8.43, 0.621, 22.575], [7.171, 0.618, 24.158], [7.045, 5.841, 20.812], [3.031, 0.562, 20.455], [8.462, 9.368, 24.525], [2.956, 4.105, 20.494], [9.616, 7.562, 18.965], [8.31, 0.527, 20.518], [3.178, 4.105, 22.596], [0.772, 9.365, 24.602], [4.588, 9.363, 23.066], [9.484, 0.625, 18.898], [1.923, 0.613, 24.176], [9.582, 2.41, 20.899], [0.459, 7.618, 22.78], [8.236, 4.111, 20.405], [6.023, 9.367, 24.588], [8.463, 5.871, 24.527], [1.856, 2.305, 20.656], [8.433, 7.615, 22.573], [7.055, 7.079, 18.614], [6.83, 4.202, 18.836], [5.701, 0.617, 22.773], [0.423, 2.401, 19.226], [1.245, 0.388, 16.62], [0.816, 4.213, 15.594], [1.544, 0.548, 18.758], [8.022, 6.016, 12.367], [1.862, 5.9, 20.701], [0.877, 1.238, 12.714], [2.934, 0.065, 9.89], [9.596, 5.809, 20.844], [0.642, 1.243, 14.878], [9.217, 4.677, 15.661], [8.368, 2.371, 16.524], [5.778, 9.404, 18.021], [2.972, 10.008, 16.325], [1.654, 7.676, 18.912], [8.778, 6.86, 16.831], [6.449, 9.106, 14.193], [9.606, 9.95, 12.588], [2.598, 7.655, 16.729], [4.063, 2.246, 15.638]]}, "structure_after_r2SCAN": {"cell_angstrom": [10.5, 10.5, 30.0], "elements": "O O O O O Si Si O Si Si Si O Si Si O O O Si O Si Si O O Si Si Si O O O O O Si O O O O O O O O Si O O O Si O O O O O O O O Si O O O Si Si O Si Si Si O Si O Si O O O O O Hf O O O Hf O Hf O O O O O O O Hf O O O Hf Hf O O O O Hf O O O O O O Hf Hf O Hf O Hf O O Hf O O Hf Hf O O Hf O Hf O Hf O Hf O Hf O O Hf O Hf O O Hf O O O O O O O Hf Hf La O O O La O O O O Ra Ra O O La Ra O La Ra", "tags": "101011000000111100101101001100010011001110100001010111001011010010110110211222221212112212212221212111111112222111222112211211122212121221211211111111111111111111", "positions_angstrom": [[9.604, 7.702, 10.937], [6.463, 9.793, 5.396], [0.413, 5.893, 12.228], [7.145, 3.904, 5.776], [5.974, 1.258, 13.631], [9.302, 0.883, 9.149], [5.062, 9.721, 6.234], [4.737, 3.018, 6.32], [2.286, 0.317, 6.313], [1.471, 7.931, 7.582], [6.609, 5.971, 8.669], [3.157, 4.156, 8.05], [1.804, 5.008, 12.196], [9.536, 6.142, 11.443], [1.551, 8.211, 9.18], [3.294, 0.972, 13.424], [5.326, 6.929, 8.294], [5.747, 4.28, 6.511], [4.174, 4.328, 14.843], [3.699, 2.698, 7.509], [10.211, 9.196, 11.227], [4.566, 1.71, 11.281], [3.79, 0.089, 5.677], [4.726, 0.901, 12.717], [8.681, 3.822, 6.344], [6.807, 9.943, 8.663], [9.939, 10.111, 9.898], [2.926, 5.8, 13.062], [4.597, 8.189, 6.124], [6.177, 4.528, 8.062], [0.676, 4.201, 8.688], [3.635, 1.53, 9.998], [8.748, 3.639, 7.964], [8.982, 10.395, 5.456], [1.466, 3.58, 12.852], [6.666, 5.783, 10.254], [1.889, 9.407, 7.025], [8.011, 6.479, 7.948], [9.684, 2.293, 9.913], [7.669, 0.753, 9.119], [2.144, 4.03, 9.355], [4.516, 2.015, 8.728], [3.82, 8.204, 10.58], [9.978, 0.842, 7.673], [9.97, 1.032, 6.057], [5.452, 10.163, 7.773], [8.366, 7.775, 5.634], [2.326, 2.525, 10.002], [2.732, 6.909, 7.33], [1.373, 9.21, 11.449], [0.962, 0.732, 5.449], [4.709, 6.95, 14.672], [5.025, 9.868, 12.185], [4.392, 5.599, 13.864], [9.45, 2.54, 5.697], [2.49, 1.681, 7.187], [5.588, 5.238, 12.734], [7.912, 9.303, 5.975], [5.262, 8.717, 11.121], [6.332, 9.146, 9.968], [9.066, 6.73, 6.688], [6.613, 6.091, 11.844], [4.341, 6.862, 6.985], [4.889, 5.607, 6.08], [2.463, 9.032, 10.244], [9.337, 5.275, 6.006], [9.712, 3.799, 9.251], [6.099, 7.626, 11.964], [0.046, 7.358, 7.018], [2.302, 5.02, 10.614], [9.348, 4.983, 10.294], [7.828, 9.237, 7.608], [11.194, 9.28, 22.933], [5.698, 5.798, 20.807], [8.532, 9.353, 20.047], [1.807, 0.53, 22.654], [8.526, 7.53, 24.024], [7.374, 2.28, 24.463], [5.935, 2.278, 22.944], [4.566, 9.272, 24.406], [10.943, 9.299, 20.812], [2.122, 5.781, 24.469], [5.479, 7.181, 18.548], [7.375, 5.784, 24.463], [7.34, 1.711, 17.245], [5.42, 0.89, 18.749], [8.526, 4.031, 24.029], [4.565, 5.775, 24.417], [5.624, 9.253, 20.745], [1.808, 4.028, 22.657], [11.191, 2.28, 22.936], [4.405, 7.584, 20.33], [4.529, 0.529, 22.458], [7.054, 4.028, 22.647], [4.566, 2.271, 24.422], [5.594, 4.074, 18.767], [11.193, 5.78, 22.932], [1.986, 2.316, 16.957], [2.122, 2.278, 24.473], [10.861, 3.994, 18.718], [8.43, 2.074, 20.184], [2.025, 6.066, 16.962], [2.881, 4.039, 18.836], [6.79, 2.421, 19.047], [1.784, 5.761, 19.113], [8.566, 8.56, 15.862], [1.645, 9.2, 19.179], [7.056, 7.526, 22.638], [5.937, 5.776, 22.943], [4.532, 7.516, 22.458], [9.813, 2.284, 24.401], [9.42, 7.501, 20.291], [1.429, 8.975, 17.02], [5.694, 2.364, 20.839], [3.274, 7.526, 24.043], [3.273, 4.025, 24.049], [9.782, 4.03, 22.444], [3.123, 9.299, 20.581], [6.931, 5.74, 19.176], [9.782, 0.534, 22.444], [8.523, 0.531, 24.027], [8.355, 5.758, 20.675], [4.319, 0.47, 20.335], [9.813, 9.281, 24.394], [4.268, 4.024, 20.362], [10.882, 7.464, 18.914], [9.638, 0.478, 20.37], [4.53, 4.018, 22.465], [2.123, 9.278, 24.47], [5.939, 9.277, 22.935], [10.727, 0.608, 18.671], [3.275, 0.526, 24.045], [10.943, 2.312, 20.765], [1.81, 7.531, 22.649], [9.556, 4.033, 20.286], [7.374, 9.28, 24.457], [9.814, 5.784, 24.396], [3.174, 2.212, 20.514], [9.784, 7.528, 22.442], [8.322, 7.065, 18.505], [8.134, 4.11, 18.714], [7.052, 0.53, 22.642], [1.745, 2.316, 19.08], [2.016, 0.287, 16.495], [1.859, 4.291, 15.547], [2.726, 0.415, 18.635], [8.168, 6.034, 12.347], [3.19, 5.807, 20.582], [1.137, 1.179, 12.872], [2.981, 0.036, 9.871], [10.92, 5.682, 20.734], [0.795, 0.833, 14.983], [10.3, 5.064, 15.552], [9.511, 2.706, 16.582], [7.029, 9.372, 17.909], [3.76, 10.076, 16.046], [2.912, 7.592, 18.864], [9.991, 7.124, 16.614], [7.447, 9.391, 13.823], [9.691, 9.999, 12.489], [3.691, 7.717, 16.602], [5.03, 2.062, 15.998]]}, "run_times": ["melt and quench of 2 cells with the learned potential PET-MAD, 64 runs (162 atoms): 2,928 to 5,736 s each on 4 vCPUs (AMD EPYC, Intel Xeon).", "r²SCAN relaxation, 128 runs (162 atoms): 255 to 2,929 s each on 16 vCPUs (AMD EPYC, Intel Xeon).", "HSE06 single point, 4 runs (162 atoms): 498 to 577 s each on 16 vCPUs (AMD EPYC)."]}